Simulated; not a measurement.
{"formula": "Bi7O5F11", "space_group": "C2", "property": "relaxed structure and ground state", "method": {"name": "r²SCAN+D3", "program": "dft", "in_general": "The crystal is relaxed with density functional theory in a plane-wave PAW code, using r²SCAN+D3, with spin. That is r²SCAN, a meta-GGA functional, with the D3(BJ) correction for dispersion forces. DFT starts from a learned potential's guess (PET-MAD or PET-OMat) where that lies near the starting structure, and from the starting structure too where the guess goes far. A few collinear magnetic orders are tried wherever a moment survives, and the relaxation keeps the starting symmetry unless such an order lowers it. All this is at 0 K, for perfectly ordered crystals, without zero-point energy, spin–orbit coupling or a Hubbard U. D3 adds an attraction between pairs of atoms, whose strength goes by their elements and their numbers of neighbours. It is used with Becke–Johnson damping and without its three-body term. D4 has one, but its pair terms differ too, since they depend on charges and have other fitted numbers. In the binding between layers, chains or molecules, that difference outweighed the triples in about half of 38 crystals that we compared. For some elements the pairs' strength can change abruptly with the number of neighbours, which put steps of up to 75 meV per atom in the energies of their measured crystals as we scaled the cells. Such steps turned up with Cr, Mn, Fe, Co, Ni, Ge, Mo, Tc, Ru, Pd, In, Sn, W, Re, Tl and Pb, though seldom with some of them.", "caveats": ["Spin–orbit coupling, which is left out, may narrow this gap. In our tests on 266 insulators with bismuth, pooled over methods from PBE and r²SCAN to hybrids and G₀W₀, it took 0.45 eV off the gap in the median, and up to 1.7."]}, "values": {"volume_Å3_per_atom": 14.66, "density_g_per_cm3": 8.63, "formation_energy_eV_per_atom": -2.228, "band_gap_eV": 4.53, "least_direct_gap_eV": 4.56, "magnetic_order": "none"}, "structure": {"cell": {"a": 13.485, "b": 5.493, "c": 9.146, "beta": 95.68}, "sites": [["Bi", "2a", 0, 0, 0], ["Bi", "4c", 0.0702, 0.6047, 0.7119], ["Bi", "4c", 0.1252, 0.0232, 0.4206], ["Bi", "4c", 0.1932, 0.5917, 0.1396], ["O", "2b", 0, 0.808, 0.5], ["O", "4c", 0.0576, 0.8201, 0.2255], ["O", "4c", 0.1079, 0.7278, 0.9495], ["F", "2b", 0, 0.3034, 0.5], ["F", "4c", 0.0574, 0.3279, 0.2171], ["F", "4c", 0.141, 0.9749, 0.6918], ["F", "4c", 0.1776, 0.2409, 0.9801], ["F", "4c", 0.1895, 0.6541, 0.4643], ["F", "4c", 0.2439, 0.9691, 0.2406]], "relaxed_in": "r²SCAN+D3", "starting_structure": "a measured one from the Crystallography Open Database", "before_relaxation": {"space_group": "C2", "cell": {"a": 13.524, "b": 5.529, "c": 9.189, "beta": 96.17}, "sites": [["Bi", "2a", 0, 0, 0], ["Bi", "4c", 0.0689, 0.6034, 0.7129], ["Bi", "4c", 0.1258, 0.0182, 0.4208], ["Bi", "4c", 0.1939, 0.5904, 0.1396], ["O", "2b", 0, 0.7394, 0.5], ["O", "4c", 0.076, 0.8084, 0.23], ["O", "4c", 0.101, 0.7234, 0.958], ["F", "2b", 0, 0.3204, 0.5], ["F", "4c", 0.053, 0.3134, 0.215], ["F", "4c", 0.141, 0.9934, 0.703], ["F", "4c", 0.181, 0.2354, 0.983], ["F", "4c", 0.195, 0.6744, 0.446], ["F", "4c", 0.245, 0.9864, 0.233]]}}, "measured": ["Measured at 293 K: a = 13.524 Å, b = 5.529 Å, c = 9.189 Å and β = 96.17° (European Journal of Solid State and Inorganic Chemistry 31, 943, 1994; COD 6000685). The relaxed volume is 1.3% smaller. In the measured cell, the relaxed fractional coordinates put the farthest atom 0.37 Å from its measured place. One F atom's nearest neighbours in the measured crystal include O at 2.32 Å, and in the relaxed one those two lie 2.77 Å apart."], "notes_on_the_results": {"notes": ["Relaxed Bi₇O₅F₁₁: space group C2, 23 atoms in the primitive cell, 14.66 Å³ per atom, 8.63 g/cm³", "Neighbours: Bi1 has 4 O (2 at 2.17 and 2 at 2.35 Å) and 4 F (2 at 2.74 and 2 at 2.76 Å). Bi2 has 3 O (1 at 2.21, 1 at 2.28 and 1 at 2.35 Å) and 5 F at 2.26 to 2.92 Å [1 more F at 3.38 Å]. Bi3 has 2 O at 2.22 and 2.24 Å and 6 F at 2.23 to 2.71 Å. Bi4 has 2 O at 2.12 and 2.41 Å and 5 F at 2.30 to 2.67 Å [1 more F at 2.99 Å]. O1 and O2 have 4 Bi at 2.21 to 2.41 Å. O3 has 3 Bi (1 at 2.12, 1 at 2.17 and 1 at 2.28 Å). F1 and F2 have 4 Bi at 2.43 to 2.74 Å. F3 and F6 have 3 Bi at 2.26 to 2.67 Å. F4 has 3 Bi (1 at 2.30, 1 at 2.41 and 1 at 2.76 Å, the nearest two 123° apart). F5 has 4 Bi (1 at 2.23 and 3 at 2.71 to 2.99 Å). The shortest Bi–Bi distance is 3.58 Å.", "DFT ends in this structure both from the starting structure and from a learned potential's guess.", "Formation energy: −2.228 eV per atom, from rhombohedral Bi (space group R-3m), O₂ molecules and F₂ molecules.", "Magnetism: no moments survive from a start with parallel spins.", "Band gap (r²SCAN+D3): 4.53 eV, indirect, from a point near k = (0, 0.36, 0.5) to the zone-boundary point k = (1, 0, 0). The least direct gap is 4.56 eV, at the zone-boundary point k = (1, 0, 0). Spin–orbit coupling, which is left out, may narrow this gap. In our tests on 266 insulators with bismuth, pooled over methods from PBE and r²SCAN to hybrids and G₀W₀, it took 0.45 eV off the gap in the median, and up to 1.7. Here k is in the reciprocal axes of the conventional cell."]}, "run_times": {"this_calculation": ["The learned potential PET-MAD, first guess at the structure, which DFT may not use (23 atoms): 12 s on 4 vCPUs (AMD EPYC).", "r²SCAN+D3 single point, 2 runs (23 atoms, 30 k-points, spin-polarised): 21 s each on 4 vCPUs (AMD EPYC).", "r²SCAN+D3 single point (23 atoms, 120 k-points): 18 s on 16 vCPUs (AMD EPYC).", "r²SCAN+D3 relaxation, 2 runs (23 atoms, 6 steps): 8 s (24 k-points) and 18 s (30 k-points) on 16 vCPUs.", "r²SCAN+D3 single point with band energies, 2 runs (23 atoms, 30 k-points): 17 s (bands at 49 k-points) and 28 s (bands at 79 k-points) on 16 vCPUs (AMD EPYC).", "s-dftd3, D3 dispersion energies at several volumes (23 atoms): 1 s on 4 vCPUs (AMD EPYC).", "Together these used 27 vCPU-minutes."]}}